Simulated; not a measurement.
{"step": "CH3CHCH2* → CH3CHCH* + H*", "face": "TaSi₂(10-12)", "about": "Part of a network of reactions for the thermal atomic layer deposition of TaSi2 on itself. The slab was cut from the crystal at rev-vdW-DF2's lattice (a = 4.800, c = 6.586 Å), and is 7.6 Å thick, with its lowest 52% of atoms held and Si outermost. In rev-vdW-DF2 it had the lowest surface energy of 24 endings of 6 low-index faces that aren't polar, each in its smallest cell, at chemical potentials midway between those of the film's equilibria with its two neighbouring solids. In rev-vdW-DF2's tests of this slab with Cl, CO and an adatom, a finer k-mesh than the energies' moved an energy of adsorption by up to 0.009 eV (0.6%), a wider cell (where the site was the same) by 0.01 eV (0.7%), and more held layers by 0.06 eV (3.8%), where the percentages are of those energies' mean size.", "method": "Plane-wave PAW DFT in our DFT code. rev-vdW-DF2 made the structures and vibrations, from starts that learned potentials proposed, and r²SCAN+rVV10, optB88-vdW and RPBE are single points on those structures. optB88-vdW is close kin to rev-vdW-DF2, so their agreement shows little, and RPBE has no dispersion, so it binds large fragments too weakly. A star marks what is adsorbed. Each fragment is alone in its cell on a clean face, where a film that grows is crowded and rough. Energies are electronic, with no zero-point energy unless they say so. The slab is Ta27Si60, with its lowest 45 atoms held, in a cell of 1.53 nm² by 25 Å, with a dipole correction. Its k-mesh is 2×2 shifted for structures and 3×3 shifted for energies, which are extrapolated from a Gaussian smearing of 0.2 eV. Each energy had a search for lower electronic states. rev-vdW-DF2's also tested for a magnet, and the other methods have spin only where it found one. Wavenumbers are with the slab held still, so by the reduced mass the stretch of a bond to one of its atoms is too low, by up to about half where that atom is much the lighter. Reactants and products are each at their lowest found, and apart, from runs that aren't among those timed here. Free molecules and solids were relaxed in rev-vdW-DF2 too, in cells and meshes of their own, and each method has one cutoff for them and the slab. Atoms count as bonded within 1.22 times the sum of their covalent radii plus 0.1 Å, and hollows of different stacking aren't told apart.", "search": "The learned potential PET-MAD began 18 scans and 40 guesses with the bonds half made, and refined the lowest, which it also tried at 24 other places. Another learned potential climbed from 32 copies of the lowest tops. DFT tried 4 of the lowest paths, and a lower one may exist. Moves between sites and conformers are taken to be faster than the step. One calculator jumped between all these structures, which is the likely cause of any warning on its trajectory's energy.", "known_errors": ["Against 15 barriers of small molecules on Ru, Rh, Ir and NiAl, derived from measurements (three are those of functionals that match molecular beams, one of them RPBE), the mean absolute error was 0.41 eV (46% of the mean size) in rev-vdW-DF2, 0.50 (55%) in r²SCAN+rVV10, 0.35 (39%) in optB88-vdW and 0.16 (18%) in RPBE. On average rev-vdW-DF2 put the 7 from the gas 0.56 eV (77%) too low, the 5 splittings on the surface 0.29 eV (31%) too low and the 3 recombinations 0.28 eV (22%) too high. In rev-vdW-DF2, 29 differences between them of over 0.2 eV (0.87 on average) were 58% off, and 86% had the right sign. So rev-vdW-DF2 missed our pass mark (0.2 eV and 25%, with differences under 50% off and 85% right in sign). RPBE met it. Trends between faces are barely tested. No measured case had a halogen, a precursor or a large ligand, or was on Mo or a silicide.", "A random 162 steps were searched again on PET-MAD alone, about three times as hard and from another seed. In rev-vdW-DF2 its top was over 0.1 eV lower (about 14% of a typical barrier) in 24, and that much higher in 11. Only 10 of the lower ones were converged saddles that lead to the products, and those were at most 0.5 eV lower.", "As a test of the program alone, VASP made r²SCAN+rVV10 single points on the same structures for 1099 steps of smaller fragments without spin. Its barriers differed from our DFT code's by a mean 0.004 eV (0.6% of their mean size), and by at most 0.03."], "outcome": "The top is a saddle that was converged on DFT's forces, with a negative curvature along its mode. DFT relaxations from its two sides gave the structures before and after it. Those could stop at 0.05 eV/Å, so either may be a shelf and no true minimum.", "top_above_the_reactants_eV": {"rev-vdW-DF2": 0.72, "r²SCAN+rVV10": 0.82, "optB88-vdW": 0.76, "RPBE": 0.75, "range": "0.10 eV, 13% of their mean size (0.10 eV without RPBE)"}, "top_above_the_free_molecule_eV": {"rev-vdW-DF2": -0.3, "r²SCAN+rVV10": -0.41, "optB88-vdW": -0.23, "RPBE": 0.6, "range": "1.01 eV, 262% of their mean size (0.18 eV without RPBE)", "signs": "differ, but only by RPBE's"}, "reaction_energy_eV": {"rev-vdW-DF2": -0.15, "r²SCAN+rVV10": -0.14, "optB88-vdW": -0.14, "RPBE": -0.11, "range": "0.04 eV, 30% of their mean size (0.01 eV without RPBE)", "signs": "agree"}, "rates": {"about": "By transition-state theory, at kT/h over the highest in free energy of the top and the two sides, with no tunnelling, diffusion or count of equivalent paths. Where two fragments meet, a constant is per site, and is to be multiplied by both coverages. The adsorbate's atoms vibrate harmonically on a rigid slab, with imaginary modes and those under 50 cm⁻¹ raised to that, which understates the entropy of what is loosely bound.", "°C": [200, 300, 400], "forward": {"rev-vdW-DF2_zero_point_change_to_the_top_eV": -0.15, "rev-vdW-DF2_prefactor_over_the_top_at_300_°C_per_s": "8.3e+12", "log10_rate_constant_per_s": {"rev-vdW-DF2": [6.7, 7.8, 8.7], "r²SCAN+rVV10": [5.6, 7.0, 7.9], "optB88-vdW": [6.3, 7.5, 8.4], "RPBE": [6.4, 7.6, 8.5], "range": [1.1, 0.8, 0.8], "range_without_RPBE": [1.1, 0.8, 0.8]}}, "backward": {"rev-vdW-DF2_zero_point_change_to_the_top_eV": -0.05, "rev-vdW-DF2_prefactor_over_the_top_at_300_°C_per_s": "2.7e+12", "log10_rate_constant_per_s": {"rev-vdW-DF2": [3.6, 5.2, 6.3], "r²SCAN+rVV10": [2.6, 4.4, 5.6], "optB88-vdW": [3.3, 4.9, 6.1], "RPBE": [3.7, 5.3, 6.4], "range": [1.1, 0.9, 0.8], "range_without_RPBE": [1.0, 0.8, 0.7]}}, "from_the_gas": {"about": "Of an ideal gas that is trapped at every collision, and then either leaves or takes this step, on 15 sites a nm².", "collisions_per_site_and_s_at_10_Pa": [12000.0, 11000.0, 10000.0], "log10_chance_per_collision": {"rev-vdW-DF2": [-0.9, -1.6, -2.0], "r²SCAN+rVV10": [-0.2, -0.7, -1.2], "optB88-vdW": [-1.7, -2.2, -2.5], "RPBE": [-10.5, -9.4, -8.7], "range": [10.3, 8.7, 7.5], "range_without_RPBE": [1.5, 1.5, 1.3]}}}, "in_rev-vdW-DF2": {"apart": {"CH3CHCH2*": "C to 1 Si (×2); H to 1 Ta", "CH3CHCH*": "C to 1 Si and 1 Ta; C to 1 Ta", "H*": "H to 1 Si and 1 Ta"}, "along_the_path": {"before": {"eV_against_the_top_on_the_structures_mesh": -0.7, "parting_C1–H3_Å": 1.14, "bonded": "C to 1 Si and 1 Ta; H to 1 Ta; C to 1 Si"}, "top": {"eV_against_the_top_on_the_structures_mesh": 0.0, "parting_C1–H3_Å": 1.79, "bonded": "C to 1 Si and 1 Ta; H to 1 Ta; C to 1 Si"}, "after": {"eV_against_the_top_on_the_structures_mesh": -0.32, "parting_C1–H3_Å": 2.63, "bonded": "C to 1 Si and 1 Ta; H to 1 Si and 1 Ta; C to 1 Si"}}, "at_the_top": {"bonds_to_the_slab_Å": {"C1–Si(s)": [1.88], "C1–Ta(s)": [2.48], "H3–Ta(s)": [1.85], "C4–Si(s)": [1.98]}, "own_bonds_Å": {"C1–H2": 1.1, "C1–C4": 1.53, "C4–H5": 1.1, "C4–C6": 1.53, "C6–H7": 1.1, "C6–H8": 1.1, "C6–H9": 1.1}, "bader_charge_e": -1.55, "bader_charges_e": {"C1": -0.89, "H2": 0.04, "H3": -0.23, "C4": -0.51, "H5": 0.01, "C6": 0.03, "H7": 0.0, "H8": 0.0, "H9": -0.0}, "work_function_eV": {"clean": 4.94, "with_it": 4.62}, "d_band_centre_of_the_bonded_atoms_when_clean_eV": 0.61, "largest_move_of_a_slab_atom_Å": 0.08, "wavenumbers_cm-1": "846i 85 156 235 253 294 357 469 556 626 868 918 934 1003 1041 1078 1133 1258 1352 1434 1437 1634 2916 2942 2962 2978 3004", "structure_Å": "C1 0.00 0.00 0.90; H2 -0.87 0.20 1.55; H3 -0.92 -1.49 0.54; C4 1.18 -0.67 1.59; H5 1.94 0.05 1.93; C6 0.77 -1.57 2.75; H7 1.64 -2.06 3.21; H8 0.07 -2.36 2.42; H9 0.26 -0.98 3.53; Ta(s) -0.45 -1.20 -1.23; Si(s) 0.41 1.34 -0.36; Si(s) 1.88 -1.67 0.04"}}, "notes": ["No barrier was sought between the gas and its adsorbed state."], "run_times": ["a search for a fragment's poses with the learned potential PET-MAD (96 atoms): 400 s on 16 vCPUs (AMD EPYC).", "a search for a step's saddles with the learned potential PET-MAD (96 atoms): 566 s on 16 vCPUs (AMD EPYC).", "rev-vdW-DF2 search for a saddle and its ends in our DFT code, with the learned potential PET-MAD choosing the steps, 2 runs (96 atoms): 421 to 1,652 s each on 16 vCPUs (AMD EPYC, Intel Xeon).", "rev-vdW-DF2 relaxation of a slab in our DFT code (87 atoms): 36 s on 16 vCPUs (AMD EPYC).", "rev-vdW-DF2 single point on a slab in our DFT code, with a search for lower electronic states, 3 runs (87 to 96 atoms): 24 to 755 s each on 16 vCPUs (AMD EPYC, Intel Xeon).", "r²SCAN+rVV10 single point on a slab in our DFT code, with a search for lower electronic states, 2 runs (87 to 96 atoms): 135 to 236 s each on 16 vCPUs (AMD EPYC).", "optB88-vdW single point on a slab in our DFT code, with a search for lower electronic states, 2 runs (87 to 96 atoms): 43 to 68 s each on 16 vCPUs (AMD EPYC).", "RPBE single point on a slab in our DFT code, with a search for lower electronic states, 2 runs (87 to 96 atoms): 48 to 57 s each on 16 vCPUs (AMD EPYC).", "searches for saddles and their ends with a learned potential, and not DFT (96 atoms): 7 s on one shared H100.", "rev-vdW-DF2 force constants of an adsorbate by finite differences in our DFT code, 2 runs (96 atoms): 513 to 628 s each on 16 vCPUs (AMD EPYC, Intel Xeon)."]}